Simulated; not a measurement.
{"formula": "CaIn2ZrO6", "space_group": "R3", "property": "Raman spectrum", "method": {"name": "harmonic modes at Γ, from force constants, Born charges and Raman tensors by perturbation theory in r²SCAN, with Placzek's formula for a powder's areas at 532 nm and 300 K, off resonance", "program": "The DFT code, with our own scripts for the modes, their symmetries and their areas", "known_error": "In our tests on 40 insulators, half of 110 measured Raman lines were met within 1.4%, and nine in ten within 7%; the line of largest area was the one that is measured strongest in 8 of 10 crystals (whose spectra we took from memory), and no efficiency was set against a measured one."}, "notes": ["Strongest means of largest area. Widths aren't calculated, and a narrow line may stand taller.", "Only a few kinds of bond are examined in naming a mode's motion, so it may also stretch others.", "Stability away from Γ wasn't calculated.", "The remaining notes are on the crystal's structure and ground state.", "The gap in r²SCAN is typically 20 to 30% too narrow, by our tests."], "caution": "Some of these results are doubtful; see the notes after them.", "values": {"lines_allowed_by_symmetry": 18, "strongest_line_cm-1": 264, "strongest_line_percent_of_area": 15, "strongest_line_efficiency_1e-9_per_cm_per_sr": 49, "total_efficiency_1e-9_per_cm_per_sr": 320, "lines": [{"frequency_cm-1": 133, "symmetry": "A", "area_percent_of_strongest": 18, "kinetic_energy_and_motion": "In 69%, Zr 23%"}, {"frequency_cm-1": 172, "symmetry": "E", "area_percent_of_strongest": 29, "kinetic_energy_and_motion": "In 82%"}, {"frequency_cm-1": 195, "symmetry": "A", "area_percent_of_strongest": 15, "kinetic_energy_and_motion": "Ca 42%, In 39%"}, {"frequency_cm-1": 209, "symmetry": "E", "area_percent_of_strongest": 65, "kinetic_energy_and_motion": "In 40%, Zr 30%, Ca 20%"}, {"frequency_cm-1": 237, "symmetry": "A", "area_percent_of_strongest": 47, "kinetic_energy_and_motion": "O 44%, Ca 30%, In 24%"}, {"frequency_cm-1": 244, "symmetry": "E", "area_percent_of_strongest": 48, "kinetic_energy_and_motion": "O 57%, Ca 32%"}, {"frequency_cm-1": 264, "symmetry": "E", "area_percent_of_strongest": 100, "kinetic_energy_and_motion": "O 54%, Ca 27%"}, {"frequency_cm-1": 298, "symmetry": "A", "area_percent_of_strongest": 8, "kinetic_energy_and_motion": "O 41%, Zr 36%"}, {"frequency_cm-1": 300, "symmetry": "E", "area_percent_of_strongest": 17, "kinetic_energy_and_motion": "O 80%; stretches In–O"}, {"frequency_cm-1": 351, "symmetry": "A", "area_percent_of_strongest": 10, "kinetic_energy_and_motion": "O 96%"}, {"frequency_cm-1": 379, "symmetry": "E", "area_percent_of_strongest": 82, "kinetic_energy_and_motion": "O 91%; stretches In–O"}, {"frequency_cm-1": 409, "symmetry": "E", "area_percent_of_strongest": 23, "kinetic_energy_and_motion": "O 91%; stretches Zr–O and In–O"}, {"frequency_cm-1": 433, "symmetry": "A", "area_percent_of_strongest": 38, "kinetic_energy_and_motion": "O 94%; stretches In–O and Zr–O"}, {"frequency_cm-1": 445, "symmetry": "A", "area_percent_of_strongest": 28, "kinetic_energy_and_motion": "O 97%; stretches In–O"}, {"frequency_cm-1": 480, "symmetry": "E", "area_percent_of_strongest": 82, "kinetic_energy_and_motion": "O 95%; stretches Zr–O and In–O"}, {"frequency_cm-1": 551, "symmetry": "E", "area_percent_of_strongest": 28, "kinetic_energy_and_motion": "O 97%; stretches In–O"}, {"frequency_cm-1": 600, "symmetry": "A", "area_percent_of_strongest": 7, "kinetic_energy_and_motion": "O 99%; stretches In–O"}, {"frequency_cm-1": 631, "symmetry": "A", "area_percent_of_strongest": 18, "kinetic_energy_and_motion": "O 100%; stretches Zr–O"}], "optical_modes_by_where_symmetry_allows_them": {"Raman and infrared": "9A + 9E"}, "mean_electronic_permittivity": 4.15}, "structure": {"cell": {"a": 5.564, "c": 14.743}, "sites": [["Ca", "3a", 0, 0, 0], ["In", "3a", 0, 0, 0.2178], ["In", "3a", 0, 0, 0.7195], ["Zr", "3a", 0, 0, 0.5087], ["O", "9b", 0.0051, 0.3155, 0.1171], ["O", "9b", 0.0658, 0.6928, 0.2772]], "relaxed_in": "r²SCAN", "starting_structure": "a calculated one from the Alexandria database"}, "ground_state": {"method": "r²SCAN", "program": "dft", "energy_above_hull_meV_per_atom": 62, "magnetic_order": "none"}, "notes_on_the_results": {"notes": ["The line at 480 cm⁻¹ is 82% as strong as the strongest, so a small error could make them change places.", "For the three strongest lines, the sites with at least 15% of the kinetic energy are: O1 (49%) and Ca (27%) in the E line at 264 cm⁻¹; O1 (48%) and O2 (47%) in the E line at 480 cm⁻¹; O1 (59%) and O2 (32%) in the E line at 379 cm⁻¹. An element's sites are numbered in the structure's order.", "Polar modes are given at their transverse frequencies, with only the Raman area that is scattered within about 15 cm⁻¹ of those. Their longitudinal and oblique waves scatter at other frequencies, up to 650 cm⁻¹, and are left out of the lines, the total and the shares."]}, "run_times": {"this_property": ["r²SCAN DFPT Γ-point phonons, permittivity and Born charges with their ground state (10 atoms, 4×4×4 k-mesh, further k-points of its own for the field's response): 30 s on 16 vCPUs (Intel Xeon).", "r²SCAN DFPT Raman tensors and χ⁽²⁾ with their ground state (10 atoms, 3×3×3 k-mesh, 5×5×5 k-mesh for the density and further k-points of its own for the field's response): 68 s on 16 vCPUs (Intel Xeon).", "Together these used 26 vCPU-minutes."]}}